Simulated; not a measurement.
{"formula": "HgReO4", "space_group": "P2_1/c", "property": "relaxed structure and formation energy", "method": {"name": "r²SCAN+rVV10", "program": "our DFT code", "known_error": "On layered crystals in our tests, it missed measured formation enthalpies by 0.08 eV per atom and volumes by 1.9% on average. Its competing phases and elements may have used one too. Put on one zero, their energies agreed within 0.13 meV per atom in nine of ten, but about one magnetic run in fifty ended in another state."}, "notes": ["The values with spin–orbit coupling rest on a further run, with no atom moved. All the others leave it out. In our tests on six compounds, our DFT code and VASP differed by 0.01 eV per atom on average in the coupling's effect on the formation energy.", "The hull is built from a list of measured and predicted phases of these elements, in the same method. Most of those were relaxed by a learned potential and then loosely by DFT, which in a few left the potential's cell as it was.", "In our tests the cohesive energies of 22 transition metals missed by 0.4 eV per atom on average, and a compound carries its elements' errors in proportion.", "A label such as O1 counts that element's sites, in the structure's order.", "The formation energy is relative to solid Hg, hcp Re and O₂ molecules.", "Our list of phases has no other structure of this formula, so none was compared.", "The gap in r²SCAN+rVV10 is typically 20 to 30% too narrow, by our tests."], "structure": {"cell": {"a": 5.577, "b": 4.962, "c": 14.987, "beta": 108.65}, "sites": [["Hg", "4e", 0.1059, 0.1732, 0.0623], ["Re", "4e", 0.3595, 0.1482, 0.3438], ["O", "4e", 0.1662, 0.0702, 0.2318], ["O", "4e", 0.2319, 0.0198, 0.4259], ["O", "4e", 0.3369, 0.5196, 0.1388], ["O", "4e", 0.3884, 0.0083, 0.8591]], "relaxed_in": "r²SCAN+rVV10", "before_relaxation": {"source": "a calculated one from the Materials Project", "space_group": "P2_1/c", "cell": {"a": 5.69, "b": 5.078, "c": 15.155, "beta": 109.32}, "sites": [["Hg", "4e", 0.11, 0.1725, 0.061], ["Re", "4e", 0.3568, 0.1442, 0.3443], ["O", "4e", 0.1685, 0.0739, 0.2307], ["O", "4e", 0.2225, 0.0181, 0.4233], ["O", "4e", 0.3441, 0.5112, 0.1359], ["O", "4e", 0.391, 0.0186, 0.8613]]}}, "values": {"formation_energy_eV_per_atom": -1.426, "energy_above_hull_meV_per_atom": 0, "cohesive_energy_eV_per_atom": 4.78, "band_gap_eV": 2.94, "gap_is_direct": true, "least_direct_gap_eV": 2.94, "density_g_per_cm3": 7.62, "volume_Å3_per_atom": 16.37, "magnetic_order": "none", "formation_energy_with_spin_orbit_eV_per_atom": -1.408, "band_gap_with_spin_orbit_eV": 2.91, "least_direct_gap_with_spin_orbit_eV": 2.91, "dimensions_of_bonding": 2, "is_polar": false, "nearest_neighbours_Å": {"Re–O": 1.72, "Hg–O": 2.23}, "neighbours": {"Hg": "5 O (1 at 2.23 and 4 at 2.51 to 2.83 Å) and 1 Hg at 2.54 Å", "Re": "4 O (2 at 1.72, 1 at 1.73 and 1 at 1.75 Å) [ReO₄ tetrahedron]", "O1": "1 Re at 1.72 Å and 1 Hg at 2.51 Å (Re–O–Hg 141°)", "O2": "1 Re at 1.73 Å and 2 Hg at 2.60 and 2.81 Å", "O3": "1 Re at 1.75 Å and 1 Hg at 2.23 Å (Re–O–Hg 137°)", "O4": "1 Re at 1.72 Å and 1 Hg at 2.83 Å (Re–O–Hg 114°)"}, "shortest_distances_of_other_pairs_Å": {"Hg–Re": 3.71}, "lowest_mixture_of_other_formulas": [{"formula": "Hg5Re2O10", "space_group": "P2_1/c", "share_of_atoms": 0.472, "formation_energy_eV_per_atom": -1.149, "structure_is_from": "the Materials Project"}, {"formula": "HgRe2O8", "space_group": "P31m", "share_of_atoms": 0.306, "formation_energy_eV_per_atom": -1.503, "structure_is_by_analogy": true}, {"formula": "ReO3", "space_group": "Im-3", "share_of_atoms": 0.222, "formation_energy_eV_per_atom": -1.776, "structure_is_from": "the Materials Project"}], "energy_above_that_mixture_meV_per_atom": -30}, "measured": ["Measured on Hg2(ReO4)2 (phase not stated): density 7.23 g/cm³."], "notes_on_the_results": {"notes": ["DFT reaches this structure both by itself and after a learned potential has taken the relaxation's first steps. No distortion of lower symmetry was looked for, except any that an order of spins or orbitals brings, so the crystal may be unstable against one.", "Through its 5 O, Hg shares an edge with 1 Hg, and corners with 5 Re. Through its 4 O, Re shares corners with 5 Hg.", "The strongest bonds, judged by their lengths, form layers, and the shortest contact between those is Hg–O at 2.60 Å.", "No moments survive from a start with parallel spins.", "The band gap is direct, at a point near k = (0.49, 0.47, −0.89). The conduction bands are as low at the zone-boundary point k = (0.5, 0.5, −0.5), to within 0.01 eV. Here k is in the reciprocal axes of the conventional cell."]}, "run_times": {"relaxation_and_ground_state": ["The learned potential PET-MAD, first guess at the structure, which DFT may not use (24 atoms): 16 s on 4 vCPUs (AMD EPYC).", "Our DFT code, r²SCAN+rVV10 single point, 2 runs (24 atoms, 24 k-points, spin-polarised): 9 to 17 s each on 16 vCPUs (AMD EPYC).", "Our DFT code, r²SCAN+rVV10 single point (24 atoms, 18 k-points): 14 s on 4 vCPUs (AMD EPYC).", "Our DFT code, r²SCAN+rVV10 relaxation, 4 runs (24 atoms): from 12 s (18 k-points, 4 steps) to 19 s (18 k-points, 6 steps) on 16 vCPUs (AMD EPYC), summing to 60 s.", "Our DFT code, r²SCAN+rVV10 single point with band energies, 4 runs (24 atoms, 24 k-points): from 8 s (bands at 8 k-points) to 14 s (bands at 71 k-points) on 16 vCPUs (AMD EPYC), summing to 44 s.", "Our DFT code, r²SCAN+rVV10+SOC single point with band energies (24 atoms, 18 k-points, bands at 15 k-points): 22 s on 16 vCPUs (AMD EPYC).", "Together these used 43 vCPU-minutes."]}}